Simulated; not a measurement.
{"formula": "CaSc5Pt6", "space_group": "Cmmm", "property": "plasma frequency and Fermi velocity", "method": {"name": "r²SCAN", "program": "The DFT code and BoltzTraP2 26.3.1", "known_error": "In our tests on 28 metals, its plasma frequencies missed the measured ones by 13% in the median and were mostly too high, most of all in the magnets Fe and FeSn, at 1.7 and 2.6 times the measured."}, "notes": ["BoltzTraP2 interpolated the bands from 1111 irreducible k-points. The sums over the Fermi surface are at 300 K, without spin–orbit coupling. The plasma frequency is Drude's, unscreened. All electrons are taken to have one mean free path λ, which isn't calculated. Correlations that make electrons heavier are left out."], "values": {"plasma_frequency_eV": 6.13, "rms_fermi_velocity_1e5_m_per_s": 7.21, "resistivity_times_mean_free_path_1e-16_ohm_m2": 9.74, "lowest_plasma_frequency_eV": 5.86, "highest_plasma_frequency_eV": 6.3, "resistivity_times_mean_free_path_along_best_axis_1e-16_ohm_m2": 9.06, "resistivity_times_mean_free_path_along_worst_axis_1e-16_ohm_m2": 10.8}, "structure": {"cell": {"a": 4.66, "b": 14.103, "c": 6.635}, "sites": [["Ca", "2a", 0, 0, 0], ["Sc", "2d", 0, 0, 0.5], ["Sc", "4i", 0, 0.3346, 0], ["Sc", "4j", 0, 0.3343, 0.5], ["Pt", "4l", 0, 0.5, 0.2716], ["Pt", "8n", 0, 0.176, 0.2543]], "relaxed_in": "r²SCAN", "starting_structure": "a calculated one from the Alexandria database"}, "ground_state": {"method": "r²SCAN", "program": "dft", "energy_above_hull_meV_per_atom": 27, "magnetic_order": "none"}, "notes_on_the_results": {"notes": ["The plasma frequency is 6.30 eV along c, 6.23 along a and 5.86 along b, with a root mean square of 6.13. On their own k-mesh, these sums have 0.50 states per eV and atom at the Fermi level.", "The resistivity times λ is 9.06 × 10⁻¹⁶ Ω m² along c, 9.55 along a and 10.8 along b, with a harmonic mean of 9.74."]}, "run_times": {"this_property": ["r²SCAN single point with band energies, 8 runs (12 atoms, 192 k-points): from 10 s (bands at 70 k-points) to 26 s (bands at 556 k-points) on 16 vCPUs (AMD EPYC), summing to 2.6 min.", "BoltzTraP2, band interpolation and Boltzmann transport, 4 runs (12 atoms, 7 bands): from 8 s (430 irreducible k-points) to 11 s (1,111 irreducible k-points) on 4 vCPUs (AMD EPYC), summing to 39 s.", "Together these used 44 vCPU-minutes."]}}